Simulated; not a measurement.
{"material": "amorphous Si₅₆Ca₃₅Al₉ oxynitride with 15% N", "family": "silicate glasses and oxynitrides", "design": {"base": "Si", "second": "Al", "second_percent": 9, "third": "Ca", "third_percent": 35, "fourth": null, "fourth_percent": 0, "nitrogen": 15}, "nominal_atomic_percent": {"Al": 3.61, "Ca": 14.04, "N": 8.98, "O": 50.9, "Si": 22.46}, "method": "One cell of this glass, which learned potentials quenched from the melt and DFT then relaxed. One cell's values scatter about the glass's. Springs kept the hot anions from pairing. So fast a quench leaves more disorder than a real glass has, and the composition may really crystallise or unmix. VASP then calculated the cells in r²SCAN+rVV10 at one k-point, without spin. A cell counts as relaxed if no force is over 0.15 eV/Å. A learned potential proposes how the ions follow a strain or a field, and directions in which it slides are pinned. That can leave one cell's modulus a fifth too high. The moduli are Voigt's averages, an upper bound. Neighbours are counted within 1.32 times the cation's usual distance to its three nearest anions, and their means are over the cations. The mean bond length averages each kind of bond's median. The formation energy is from the elements' crystals and molecules, whose runs had their own cutoff and k-meshes, with no correction. The electrons' responses are plain r²SCAN's. The spectrum is of independent electrons on a finer mesh, with the empty bands raised by HSE06's shift. Tauc's line is fitted where α is 30,000 to 200,000 per cm, and no gap is given where it ends well below the cells' lowest transitions. The index is at 633 nm, from ε∞ in a finite field, with that spectrum's dispersion.", "check_against_measurements": {"summary": "Against measurements on dense films and bulk glasses of oxides and oxynitrides, this method's mean error, and its root-mean-square error in a change, were: density 1% low and 5% (45 cases); Young's modulus 18% low and 21% (29 cases); index 1% high and 3% (34 cases); dielectric constant κ 3% low and 37% (76 cases); Tauc gap 13% low and 23% (31 cases, and 1 with no value). Over amorphous materials of all sorts, they were 1% high and 2% for 50 bond lengths, and 1% high and 13% for 53 coordination numbers. No formation energy or thermal conductivity was compared.", "properties": {"density": {"bar": "met", "least_change_taken_as_resolved": "12%"}, "Young's modulus": {"bar": "missed, with an error in a change of 21% (23% among films), against a bar of 11% and 64% for predicting no change", "least_change_taken_as_resolved": "26%"}, "refractive index": {"bar": "missed, with an error in a change of 4.1% among films, against a bar of 3.5% and 19% for predicting no change", "least_change_taken_as_resolved": "7%"}, "dielectric constant κ": {"bar": "missed, with an error in a change of 37% (45% among films), against a bar of 15% and 90% for predicting no change", "least_change_taken_as_resolved": "45%"}, "Tauc gap": {"bar": "missed, with an error in a change of 23%, against a bar of 9% and 39% for predicting no change", "least_change_taken_as_resolved": "26%"}, "mean bond length": {"bar": "missed, with an error in a change of 2.7% among films, against a bar of 2% and 22% for predicting no change", "least_change_taken_as_resolved": "4%"}, "mean coordination number": {"bar": "missed, with an error in a change of 13% (15% among films), against a bar of 10% and 69% for predicting no change", "least_change_taken_as_resolved": "17%"}}}, "atoms_in_the_cell": {"Al": 3, "Ca": 14, "N": 9, "O": 51, "Si": 23}, "density_g_per_cm3": 2.792, "youngs_modulus_gpa": 97.248, "mean_coordination": 4.75, "mean_bond_length_angstrom": 2.019, "formation_energy_ev_per_atom": -2.855, "static_dielectric_constant": 8.469, "refractive_index": 1.682, "tauc_gap_ev": 5.204, "bulk_modulus_gpa": 71.66, "shear_modulus_gpa": 38.172, "electronic_dielectric_constant": 2.776, "hse06_gap_between_levels_at_gamma_ev": 4.061, "failures": [], "structure_from_the_learned_potential": {"cubic_cell_side_angstrom": 11.005, "positions_angstrom": {"Al": [[4.749, 10.792, 2.053], [8.511, 1.078, 9.264], [6.966, 7.288, 9.92]], "Ca": [[8.463, 4.217, 5.472], [6.287, 2.52, 10.895], [2.084, 3.138, 8.405], [0.157, 0.993, 6.95], [3.001, 6.802, 3.029], [7.059, 9.565, 4.002], [5.88, 4.689, 7.858], [0.906, 3.484, 4.481], [3.844, 8.124, 8.267], [8.286, 10.326, 0.696], [10.04, 2.426, 0.469], [0.611, 10.067, 10.031], [4.225, 3.304, 3.078], [7.666, 6.433, 2.705]], "N": [[6.588, 9.003, 10.46], [8.627, 0.204, 3.256], [3.742, 1.938, 9.767], [6.127, 7.018, 8.355], [6.942, 9.668, 7.817], [1.216, 5.212, 1.887], [4.404, 10.169, 9.102], [0.008, 8.064, 5.937], [6.901, 0.605, 9.846]], "O": [[6.753, 0.462, 5.758], [6.242, 8.051, 5.769], [5.508, 4.622, 10.154], [10.516, 1.529, 4.863], [2.755, 5.006, 4.675], [4.798, 5.969, 6.004], [3.039, 3.511, 0.835], [10.719, 2.983, 7.928], [4.566, 10.256, 3.763], [5.946, 6.823, 0.484], [10.972, 0.989, 2.352], [1.74, 4.951, 10.081], [2.297, 8.744, 4.361], [2.169, 2.267, 3.153], [8.8, 7.835, 4.281], [10.07, 8.984, 0.497], [5.136, 7.073, 3.562], [2.621, 0.082, 5.366], [3.364, 4.59, 7.432], [3.583, 5.945, 0.753], [0.214, 7.006, 10.488], [10.214, 4.97, 3.776], [5.628, 4.502, 1.787], [8.79, 9.838, 5.865], [8.569, 6.939, 10.43], [1.871, 0.451, 8.576], [1.738, 1.258, 0.632], [4.555, 9.2, 1.314], [10.211, 4.642, 9.831], [4.078, 1.175, 7.313], [7.118, 8.535, 2.011], [8.507, 7.545, 7.0], [8.814, 0.761, 7.547], [8.513, 4.591, 7.633], [0.43, 6.108, 7.98], [4.226, 1.372, 1.436], [8.06, 2.264, 1.483], [2.438, 6.919, 6.542], [8.565, 2.819, 9.607], [6.774, 2.274, 3.833], [9.764, 6.488, 1.644], [4.529, 1.956, 4.983], [7.028, 5.656, 4.714], [10.989, 9.98, 4.029], [2.343, 10.693, 2.658], [6.422, 0.28, 2.083], [2.014, 2.41, 6.188], [6.581, 3.106, 6.31], [1.471, 8.534, 8.321], [9.873, 0.528, 10.244], [0.592, 7.323, 3.323]], "Si": [[7.8, 10.736, 6.823], [3.279, 1.464, 5.966], [3.525, 0.559, 8.769], [6.942, 8.017, 7.3], [0.626, 8.545, 4.398], [9.46, 3.772, 8.599], [0.369, 5.72, 9.553], [1.584, 1.088, 2.273], [10.928, 5.924, 2.683], [3.242, 5.501, 6.142], [6.114, 10.226, 9.329], [1.021, 7.464, 7.227], [9.837, 7.434, 0.269], [9.272, 8.234, 5.743], [3.215, 1.969, 0.289], [7.543, 1.328, 2.692], [10.182, 0.418, 3.737], [3.003, 10.194, 4.09], [5.148, 5.345, 0.522], [6.171, 1.943, 5.346], [5.943, 8.499, 0.911], [2.263, 4.937, 0.658], [5.808, 6.661, 4.943]]}}, "structure_relaxed_by_dft": {"cubic_cell_side_angstrom": 10.987, "positions_angstrom": {"Al": [[4.74, 10.771, 2.052], [8.494, 1.085, 9.243], [6.957, 7.277, 9.901]], "Ca": [[8.458, 4.206, 5.466], [6.281, 2.523, 10.874], [2.084, 3.12, 8.394], [0.14, 1.002, 6.936], [2.985, 6.792, 3.03], [7.056, 9.552, 3.994], [5.864, 4.671, 7.855], [0.906, 3.48, 4.476], [3.833, 8.113, 8.266], [8.283, 10.318, 0.692], [10.03, 2.435, 0.461], [0.621, 10.082, 10.021], [4.22, 3.304, 3.075], [7.645, 6.409, 2.691]], "N": [[6.58, 8.995, 10.447], [8.611, 0.194, 3.246], [3.765, 1.94, 9.75], [6.107, 7.007, 8.341], [6.926, 9.651, 7.802], [1.206, 5.183, 1.897], [4.39, 10.15, 9.089], [0.004, 8.045, 5.927], [6.884, 0.609, 9.824]], "O": [[6.733, 0.458, 5.739], [6.233, 8.037, 5.743], [5.493, 4.616, 10.138], [10.491, 1.538, 4.853], [2.755, 4.992, 4.664], [4.798, 5.953, 5.999], [3.048, 3.501, 0.848], [10.688, 2.993, 7.906], [4.568, 10.241, 3.765], [5.939, 6.812, 0.482], [10.955, 0.99, 2.342], [1.748, 4.933, 10.069], [2.297, 8.722, 4.359], [2.171, 2.255, 3.16], [8.795, 7.826, 4.253], [10.05, 8.977, 0.493], [5.124, 7.043, 3.543], [2.61, 0.085, 5.354], [3.359, 4.576, 7.429], [3.578, 5.93, 0.769], [0.234, 6.991, 10.494], [10.191, 4.961, 3.791], [5.644, 4.489, 1.788], [8.772, 9.817, 5.851], [8.563, 6.919, 10.41], [1.867, 0.482, 8.558], [1.742, 1.259, 0.625], [4.534, 9.181, 1.308], [10.201, 4.629, 9.828], [4.077, 1.173, 7.297], [7.106, 8.519, 2.016], [8.486, 7.524, 6.982], [8.789, 0.767, 7.528], [8.487, 4.608, 7.626], [0.43, 6.106, 7.977], [4.222, 1.368, 1.445], [8.052, 2.252, 1.467], [2.436, 6.908, 6.532], [8.538, 2.824, 9.589], [6.759, 2.271, 3.819], [9.742, 6.476, 1.649], [4.515, 1.964, 4.97], [7.028, 5.643, 4.701], [10.981, 9.974, 4.026], [2.346, 10.667, 2.646], [6.414, 0.27, 2.074], [1.999, 2.412, 6.181], [6.574, 3.096, 6.308], [1.469, 8.532, 8.315], [9.862, 0.543, 10.217], [0.595, 7.307, 3.316]], "Si": [[7.78, 10.716, 6.806], [3.268, 1.467, 5.954], [3.526, 0.563, 8.758], [6.92, 8.001, 7.283], [0.622, 8.53, 4.392], [9.434, 3.783, 8.59], [0.379, 5.71, 9.548], [1.587, 1.083, 2.268], [10.904, 5.908, 2.687], [3.24, 5.489, 6.134], [6.1, 10.208, 9.312], [1.019, 7.46, 7.215], [9.827, 7.42, 0.275], [9.252, 8.21, 5.726], [3.225, 1.965, 0.286], [7.531, 1.322, 2.681], [10.164, 0.421, 3.729], [3.002, 10.171, 4.085], [5.144, 5.34, 0.53], [6.157, 1.94, 5.332], [5.932, 8.486, 0.914], [2.257, 4.917, 0.671], [5.8, 6.643, 4.93]]}}, "run_times": ["melt and quench on the learned potential PET-MAD-S 1.6 (with VASP's single points, to correct its pressure), 6 runs (97 to 102 atoms): 7,084 to 9,636 s each on 4 vCPUs (AMD EPYC, Intel Xeon).", "r²SCAN+rVV10 relaxation in VASP, 6 runs (97 to 102 atoms): 235 to 1,463 s each on 16 vCPUs (AMD EPYC, Intel Xeon).", "r²SCAN response to a field in VASP, 4 runs (97 to 102 atoms): 692 to 1,970 s each on 16 vCPUs (AMD EPYC, Intel Xeon).", "r²SCAN+rVV10 force constants in VASP, 4 runs (97 to 102 atoms): 475 to 826 s each on 16 vCPUs (AMD EPYC, Intel Xeon).", "r²SCAN+rVV10 elastic constants in VASP, 6 runs (97 to 102 atoms): 687 to 1,558 s each on 16 vCPUs (AMD EPYC, Intel Xeon).", "HSE06 levels in VASP, 4 runs (97 to 102 atoms): 173 to 264 s each on 16 vCPUs (AMD EPYC, Intel Xeon).", "r²SCAN optical spectrum in VASP, 4 runs (97 to 102 atoms): 609 to 924 s each on 16 vCPUs (AMD EPYC, Intel Xeon)."]}